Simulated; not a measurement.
{"formula": "C11H14N2O3", "space_group": "P1", "property": "relaxed structure and formation energy", "method": {"name": "r²SCAN+rVV10", "program": "dft", "known_error": "On molecular and organic crystals with hydrogen in our tests, none with a Hubbard U, it put 14 formation energies 0.1 eV per atom below their measured enthalpies, and made volumes 5% too small, on average. Its competing phases and elements may have used any of our builds. Put on one zero, their energies agreed within 0.13 meV per atom in nine of ten, but about one magnetic run in fifty ended in another state."}, "notes": ["The hull is built from a list of measured and predicted phases of these elements, in the same method. Most of those were relaxed by a learned potential and then loosely by DFT, which in a few left the potential's cell as it was.", "The formation energy leaves out zero-point energy, which matters with so much hydrogen, and in our tests those of compounds rich in N–H bonds lay 0.06 to 0.19 eV per atom below their measured enthalpies.", "The cohesive energy is relative to free atoms, and not to free molecules.", "An organic compound can lie far above the hull and still keep, since its bonds change only over high barriers.", "The groups are judged by their atoms' distances, and leave out bonds to metals.", "A label such as C1 counts that element's sites, in the structure's order.", "The formation energy is relative to graphite, H₂ molecules, O₂ molecules and N₂ molecules.", "Our list of phases has no other structure of this formula, so none was compared.", "In a crystal of molecules, the gap in r²SCAN+rVV10 was typically 35 to 45% narrower than by G₀W₀ in our tests."], "values": {"formation_energy_eV_per_atom": -0.207, "energy_above_hull_meV_per_atom": 236, "cohesive_energy_eV_per_atom": 4.73, "band_gap_eV": 2.67, "gap_is_direct": false, "least_direct_gap_eV": 2.69, "density_g_per_cm3": 1.34, "volume_Å3_per_atom": 9.16, "magnetic_order": "none", "covalent_groups_of_non_metals_per_formula_unit": {"C11H14N2O3": 1}, "dimensions_of_bonding": 0, "is_polar": true, "nearest_neighbours_Å": {"H–N": 1.02, "C–H": 1.08, "C–O": 1.23, "C–N": 1.29, "C–C": 1.38}, "neighbours": {"C1, C7, C13, C14, C17 and C21": "1 H at 1.08 to 1.09 Å and 2 C at 1.38 to 1.41 Å (C–C–C 120 to 121°)", "C2, C11, C15 and C20": "3 H at 1.09 Å and 1 O at 1.42 to 1.43 Å", "C3, C6, C16 and C18": "1 O at 1.35 to 1.36 Å and 2 C at 1.38 to 1.42 Å", "C4 and C12": "3 C at 1.39 to 1.45 Å", "C5 and C8": "1 H at 1.09 Å, 1 N at 1.29 Å and 1 C at 1.45 Å (N–C–C 120 to 123°)", "C9 and C22": "1 O at 1.23 Å, 1 N at 1.36 Å and 1 C at 1.50 to 1.51 Å", "C10 and C19": "3 H at 1.09 Å and 1 C at 1.50 to 1.51 Å", "H1, H2, H3, H6, H7, H8, H9, H10, H11, H12, H13, H14, H15, H16, H17, H18, H19, H20, H21, H22, H23, H24, H25, H26, H27 and H28": "1 C at 1.08 to 1.09 Å", "H4 and H5": "1 N at 1.02 to 1.03 Å, facing 1 O at 1.84 to 1.90 Å (N–H···O 162 to 163°)", "O1 and O4": "1 C at 1.23 Å", "O2, O3, O5 and O6": "2 C at 1.35 to 1.43 Å (117° apart)", "N1 and N4": "1 H at 1.02 to 1.03 Å, 1 C at 1.36 Å and 1 N at 1.36 Å (C–N–N 120 to 121°)", "N2 and N3": "1 C at 1.29 Å and 1 N at 1.36 Å (C–N–N 114 to 116°)"}, "lowest_mixture_of_other_formulas": [{"formula": "NH3·H2O", "space_group": "Pbca", "share_of_atoms": 0.467, "formation_energy_eV_per_atom": -0.675}, {"formula": "C", "share_of_atoms": 0.35}, {"formula": "H2O", "space_group": "R-3", "share_of_atoms": 0.1, "formation_energy_eV_per_atom": -1.067, "structure_is_from": "the Materials Project"}, {"formula": "CH4", "space_group": "I-43m", "share_of_atoms": 0.083, "formation_energy_eV_per_atom": -0.258, "structure_is_from": "the Materials Project"}], "energy_above_that_mixture_meV_per_atom": 236}, "structure": {"cell": {"a": 8.23, "b": 8.1, "c": 8.413, "alpha": 97.83, "beta": 95.59, "gamma": 95.5}, "sites": [["C", "1a", 0, 0, 0], ["C", "1a", 0.025, 0.1069, 0.5027], ["C", "1a", 0.0729, 0.7922, 0.1635], ["C", "1a", 0.1428, 0.1042, 0.0647], ["C", "1a", 0.1725, 0.2615, 0.0026], ["C", "1a", 0.217, 0.8975, 0.2321], ["C", "1a", 0.2515, 0.0522, 0.1833], ["C", "1a", 0.3671, 0.4772, 0.4844], ["C", "1a", 0.435, 0.6307, 0.0237], ["C", "1a", 0.4343, 0.7671, 0.9183], ["C", "1a", 0.4658, 0.9229, 0.4063], ["C", "1a", 0.5104, 0.392, 0.5201], ["C", "1a", 0.5466, 0.3413, 0.6721], ["C", "1a", 0.6134, 0.3587, 0.4004], ["C", "1a", 0.6206, 0.2242, 0.965], ["C", "1a", 0.6832, 0.2593, 0.7024], ["C", "1a", 0.7511, 0.2751, 0.4307], ["C", "1a", 0.7877, 0.2254, 0.5804], ["C", "1a", 0.8813, 0.7023, 0.5902], ["C", "1a", 0.9164, 0.5259, 0.1421], ["C", "1a", 0.9641, 0.8452, 0.05], ["C", "1a", 1.0176, 0.6066, 0.6472], ["H", "1a", 0.0832, 0.2217, 0.4683], ["H", "1a", 0.1187, 0.04, 0.5583], ["H", "1a", 0.0846, 0.282, 0.9029], ["H", "1a", 0.1243, 0.6243, 0.4358], ["H", "1a", 0.2172, 0.5194, 0.891], ["H", "1a", 0.3616, 0.1337, 0.234], ["H", "1a", 0.3496, 0.5166, 0.3651], ["H", "1a", 0.3105, 0.7885, 0.8726], ["H", "1a", 0.4986, 0.8819, 0.9874], ["H", "1a", 0.4512, 0.0468, 0.4694], ["H", "1a", 0.4648, 0.3669, 0.7635], ["H", "1a", 0.5223, 0.8482, 0.4901], ["H", "1a", 0.5428, 0.9348, 0.3089], ["H", "1a", 0.4975, 0.1616, 0.9218], ["H", "1a", 0.5005, 0.7302, 0.8147], ["H", "1a", 0.5851, 0.4004, 0.2847], ["H", "1a", 0.612, 0.3566, 1.0061], ["H", "1a", 0.6739, 0.1658, 0.0641], ["H", "1a", 0.7651, 0.6377, 0.6123], ["H", "1a", 0.8297, 0.2476, 0.337], ["H", "1a", 0.8012, 0.5706, 0.1738], ["H", "1a", 0.897, 0.827, 0.6621], ["H", "1a", 0.8535, 0.7652, -0.0016], ["H", "1a", 0.8775, 0.7156, 0.4627], ["H", "1a", 0.9345, 0.4095, 0.1887], ["H", "1a", 0.9172, 0.5068, 0.0113], ["H", "1a", 0.9171, 0.0411, 0.9091], ["H", "1a", 0.9595, 0.0272, 0.3959], ["O", "1a", 0.0239, 0.5559, 0.7789], ["O", "1a", 0.0538, 0.642, 0.217], ["O", "1a", 0.3104, 0.8324, 0.3447], ["O", "1a", 0.5457, 0.6283, 0.1322], ["O", "1a", 0.7278, 0.2032, 0.8426], ["O", "1a", 0.9173, 0.1441, 0.6223], ["N", "1a", 0.1346, 0.5834, 0.5457], ["N", "1a", 0.2657, 0.5027, 0.5902], ["N", "1a", 0.2956, 0.3712, 0.0592], ["N", "1a", 0.3066, 0.5092, 0.983]], "relaxed_in": "r²SCAN+rVV10", "before_relaxation": {"source": "a measured one from the Crystallography Open Database", "space_group": "P1", "cell": {"a": 8.339, "b": 8.349, "c": 8.663, "alpha": 94.72, "beta": 95.21, "gamma": 94.3}, "sites": [["C", "1a", 0, 0, 0], ["C", "1a", 0.0014, 0.1078, 0.5161], ["C", "1a", 0.0584, 0.7986, 0.1752], ["C", "1a", 0.1301, 0.1007, 0.0697], ["C", "1a", 0.1624, 0.2571, 0.0078], ["C", "1a", 0.1925, 0.8998, 0.2464], ["C", "1a", 0.2278, 0.049, 0.1945], ["C", "1a", 0.3406, 0.4674, 0.4984], ["C", "1a", 0.4115, 0.614, 0.0312], ["C", "1a", 0.4128, 0.7519, 0.929], ["C", "1a", 0.4282, 0.9153, 0.4281], ["C", "1a", 0.4837, 0.38, 0.5311], ["C", "1a", 0.5227, 0.3257, 0.679], ["C", "1a", 0.5837, 0.3508, 0.4151], ["C", "1a", 0.609, 0.2082, 0.9679], ["C", "1a", 0.6575, 0.244, 0.7064], ["C", "1a", 0.7204, 0.2676, 0.4438], ["C", "1a", 0.76, 0.2143, 0.5876], ["C", "1a", 0.861, 0.6901, 0.5987], ["C", "1a", 0.9073, 0.5417, 0.1603], ["C", "1a", 0.9625, 0.8488, 0.0538], ["C", "1a", 0.9983, 0.5969, 0.657], ["H", "1a", 0.0457, 0.2102, 0.4894], ["H", "1a", 0.087, 0.0488, 0.5584], ["H", "1a", 0.0964, 0.282, 0.9221], ["H", "1a", 0.1031, 0.6122, 0.4686], ["H", "1a", 0.2217, 0.5102, 0.9115], ["H", "1a", 0.3161, 0.1155, 0.2417], ["H", "1a", 0.3206, 0.5063, 0.4015], ["H", "1a", 0.3227, 0.7344, 0.8506], ["H", "1a", 0.4049, 0.8511, 0.9913], ["H", "1a", 0.415, 0.0246, 0.4651], ["H", "1a", 0.4566, 0.3454, 0.7582], ["H", "1a", 0.4726, 0.8595, 0.5125], ["H", "1a", 0.5001, 0.9146, 0.3476], ["H", "1a", 0.5032, 0.155, 0.9384], ["H", "1a", 0.5116, 0.7581, 0.8801], ["H", "1a", 0.5597, 0.3869, 0.3176], ["H", "1a", 0.6005, 0.3214, 0.9913], ["H", "1a", 0.657, 0.1639, 0.0582], ["H", "1a", 0.7608, 0.6252, 0.5974], ["H", "1a", 0.7862, 0.2476, 0.3644], ["H", "1a", 0.8063, 0.5894, 0.1642], ["H", "1a", 0.8587, 0.7869, 0.6662], ["H", "1a", 0.8733, 0.7829, 0.0075], ["H", "1a", 0.876, 0.7178, 0.4953], ["H", "1a", 0.9035, 0.4449, 0.2128], ["H", "1a", 0.9263, 0.5163, 0.0537], ["H", "1a", 0.9365, 0.0328, 0.9165], ["H", "1a", 0.947, 0.0477, 0.4246], ["O", "1a", 0.0054, 0.5448, 0.7843], ["O", "1a", 0.0352, 0.653, 0.235], ["O", "1a", 0.2761, 0.8372, 0.3678], ["O", "1a", 0.5128, 0.6088, 0.1421], ["O", "1a", 0.7059, 0.185, 0.8446], ["O", "1a", 0.8894, 0.1327, 0.6287], ["N", "1a", 0.112, 0.5746, 0.5581], ["N", "1a", 0.2431, 0.4909, 0.6014], ["N", "1a", 0.2763, 0.3598, 0.0659], ["N", "1a", 0.2911, 0.4982, 0.9885]]}}, "measured": ["Measured at 223 K: a = 8.339 Å, b = 8.349 Å, c = 8.663 Å, α = 94.72°, β = 95.21° and γ = 94.30° (source paper unknown; COD 2222654). The relaxed volume is 7.9% smaller. In the measured cell, the relaxed fractional coordinates put every atom but H within 0.22 Å of its measured place, and every H within 0.62 Å. A measured place of H is often rough, above all where it was found with X-rays, which hardly see H and put it too near the atom that it is bonded to."], "notes_on_the_results": {"notes": ["DFT reaches this structure both by itself and after a learned potential has taken the relaxation's first steps. No distortion of lower symmetry was looked for, except any that an order of spins or orbitals brings, so the crystal may be unstable against one.", "Its volume ends 8% smaller than in the measured structure from which it began. The calculation leaves out thermal and zero-point expansion.", "The strongest bonds, judged by their lengths, form separate C₁₁H₁₄O₃N₂ groups, and the shortest contact between those is H–O at 1.84 Å. Between atoms other than H it is O–N at 2.84 Å.", "No moments survive from a start with parallel spins.", "The band gap is indirect, from the zone-boundary point k = (0.5, −0.5, 0) to a point near k = (−0.32, 0.36, 0.32). At their nearest, the two edges' k-points lie 0.30 Å⁻¹ apart. The least direct gap lies at a point near k = (−0.37, 0.44, 0.27). Here k is in the reciprocal axes of the conventional cell."]}, "run_times": {"relaxation_and_ground_state": ["The learned potential PET-MAD, first guess at the structure, which DFT may not use (60 atoms): 61 s on 4 vCPUs (AMD EPYC).", "r²SCAN+rVV10 single point, 2 runs (60 atoms, 16 k-points, spin-polarised): 34 to 37 s each on 16 vCPUs (Intel Xeon).", "r²SCAN+rVV10 relaxation, 4 runs (60 atoms): from 22 s (18 k-points, 2 steps) to 57 s (16 k-points, 13 steps) on 16 vCPUs (Intel Xeon), summing to 2.5 min.", "r²SCAN+rVV10 single point with band energies, 3 runs (60 atoms, 3×3×3 k-mesh): from 11 s (bands at 15 k-points) to 82 s (bands at 108 k-points) on 16 vCPUs, summing to 2.3 min.", "Together these used 1.7 vCPU-hours."]}}